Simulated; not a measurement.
{"material": "amorphous B₆₅Si₃₅ oxide", "family": "silicate glasses and oxynitrides", "design": {"base": "Si", "second": "B", "second_percent": 65, "third": null, "third_percent": 0, "fourth": null, "fourth_percent": 0, "nitrogen": 0}, "nominal_atomic_percent": {"B": 24.3, "O": 62.62, "Si": 13.08}, "method": "One cell of this glass, which learned potentials quenched from the melt and DFT then relaxed. One cell's values scatter about the glass's. Springs kept the hot anions from pairing. So fast a quench leaves more disorder than a real glass has, and the composition may really crystallise or unmix. VASP then calculated the cells in r²SCAN+rVV10 at one k-point, without spin. A cell counts as relaxed if no force is over 0.15 eV/Å. A learned potential proposes how the ions follow a strain or a field, and directions in which it slides are pinned. That can leave one cell's modulus a fifth too high. The moduli are Voigt's averages, an upper bound. Neighbours are counted within 1.32 times the cation's usual distance to its three nearest anions, and their means are over the cations. The mean bond length averages each kind of bond's median. The formation energy is from the elements' crystals and molecules, whose runs had their own cutoff and k-meshes, with no correction. The electrons' responses are plain r²SCAN's. The spectrum is of independent electrons on a finer mesh, with the empty bands raised by HSE06's shift. Tauc's line is fitted where α is 30,000 to 200,000 per cm, and no gap is given where it ends well below the cells' lowest transitions. The index is at 633 nm, from ε∞ in a finite field, with that spectrum's dispersion.", "check_against_measurements": {"summary": "Against measurements on dense films and bulk glasses of oxides and oxynitrides, this method's mean error, and its root-mean-square error in a change, were: density 1% low and 5% (45 cases); Young's modulus 18% low and 21% (29 cases); index 1% high and 3% (34 cases); dielectric constant κ 3% low and 37% (76 cases); Tauc gap 13% low and 23% (31 cases, and 1 with no value). Over amorphous materials of all sorts, they were 1% high and 2% for 50 bond lengths, and 1% high and 13% for 53 coordination numbers. No formation energy or thermal conductivity was compared.", "properties": {"density": {"bar": "met", "least_change_taken_as_resolved": "12%"}, "Young's modulus": {"bar": "missed, with an error in a change of 21% (23% among films), against a bar of 11% and 64% for predicting no change", "least_change_taken_as_resolved": "26%"}, "refractive index": {"bar": "missed, with an error in a change of 4.1% among films, against a bar of 3.5% and 19% for predicting no change", "least_change_taken_as_resolved": "7%"}, "dielectric constant κ": {"bar": "missed, with an error in a change of 37% (45% among films), against a bar of 15% and 90% for predicting no change", "least_change_taken_as_resolved": "57%"}, "Tauc gap": {"bar": "missed, with an error in a change of 23%, against a bar of 9% and 39% for predicting no change", "least_change_taken_as_resolved": "26%"}, "mean bond length": {"bar": "missed, with an error in a change of 2.7% among films, against a bar of 2% and 22% for predicting no change", "least_change_taken_as_resolved": "4%"}, "mean coordination number": {"bar": "missed, with an error in a change of 13% (15% among films), against a bar of 10% and 69% for predicting no change", "least_change_taken_as_resolved": "17%"}}}, "atoms_in_the_cell": {"B": 24, "O": 62, "Si": 13}, "density_g_per_cm3": 2.079, "youngs_modulus_gpa": 26.342, "mean_coordination": 3.351, "mean_bond_length_angstrom": 1.471, "formation_energy_ev_per_atom": -2.704, "static_dielectric_constant": 3.692, "refractive_index": 1.484, "tauc_gap_ev": 7.909, "bulk_modulus_gpa": 21.049, "shear_modulus_gpa": 10.199, "electronic_dielectric_constant": 2.179, "hse06_gap_between_levels_at_gamma_ev": 7.487, "failures": [], "structure_from_the_learned_potential": {"cubic_cell_side_angstrom": 10.862, "positions_angstrom": {"B": [[0.019, 1.387, 0.65], [3.285, 9.618, 4.511], [7.692, 6.357, 2.624], [4.095, 0.234, 0.57], [8.457, 3.588, 7.785], [1.011, 3.734, 1.004], [3.862, 4.484, 8.115], [8.562, 4.482, 10.046], [6.046, 9.474, 0.985], [4.584, 7.398, 4.171], [0.681, 6.027, 4.539], [10.278, 6.49, 10.498], [3.421, 0.7, 2.902], [8.481, 1.441, 8.665], [9.735, 10.705, 9.767], [7.828, 2.405, 0.164], [5.199, 6.117, 1.998], [7.019, 9.328, 5.878], [6.237, 5.99, 5.594], [10.072, 5.331, 7.187], [2.967, 2.984, 4.009], [0.53, 3.669, 4.562], [7.352, 2.084, 2.594], [0.06, 1.312, 4.979]], "O": [[9.333, 4.2, 6.974], [9.152, 9.536, 10.162], [3.136, 5.066, 7.104], [10.624, 2.562, 4.519], [8.81, 5.574, 2.606], [7.906, 4.224, 8.874], [5.802, 2.344, 5.632], [8.257, 2.246, 7.59], [2.1, 7.295, 7.954], [5.885, 9.739, 6.515], [8.311, 3.689, 0.268], [0.101, 7.211, 9.577], [9.522, 6.577, 7.11], [10.795, 4.877, 4.779], [5.511, 7.042, 5.126], [4.505, 6.863, 2.917], [2.09, 0.217, 8.047], [7.775, 7.587, 3.217], [2.816, 1.669, 3.659], [7.972, 8.548, 6.461], [6.547, 5.889, 2.052], [6.333, 4.819, 4.915], [0.858, 1.177, 6.055], [10.367, 0.239, 4.354], [0.539, 5.167, 7.464], [5.04, 10.129, 0.353], [3.703, 8.337, 4.594], [5.416, 1.044, 7.921], [3.701, 4.758, 9.435], [4.15, 3.651, 4.036], [10.678, 0.507, 10.49], [1.879, 3.724, 4.355], [0.43, 6.606, 3.335], [2.51, 6.764, 10.577], [4.812, 3.571, 7.763], [6.222, 9.59, 2.32], [3.967, 1.004, 1.695], [2.749, 10.205, 5.618], [8.241, 1.463, 3.404], [6.433, 2.937, 3.089], [9.501, 5.459, 10.061], [0.752, 2.522, 0.419], [1.916, 9.155, 9.791], [6.925, 6.15, 6.77], [10.394, 1.138, 1.891], [3.371, 1.806, 6.424], [4.53, 5.562, 0.943], [10.44, 6.792, 0.947], [7.212, 9.768, 4.616], [6.855, 10.014, 8.92], [3.416, 10.261, 3.303], [1.553, 6.523, 5.458], [7.915, 1.659, 9.898], [8.868, 9.895, 2.568], [4.223, 9.643, 8.555], [7.334, 1.769, 1.254], [9.349, 0.402, 8.556], [3.222, 0.462, 10.411], [0.108, 4.339, 1.845], [2.196, 4.344, 0.707], [6.889, 8.643, 0.275], [7.821, 7.555, 8.901]], "Si": [[5.581, 10.302, 7.994], [10.369, 5.809, 2.233], [5.702, 3.422, 4.429], [2.279, 0.607, 6.499], [7.693, 8.927, 9.755], [9.468, 0.466, 3.02], [8.039, 7.188, 7.326], [1.83, 6.029, 6.989], [7.549, 9.174, 3.166], [3.239, 5.353, 10.861], [4.859, 2.19, 6.94], [1.666, 7.603, 9.486], [2.879, 10.298, 9.199]]}}, "structure_relaxed_by_dft": {"cubic_cell_side_angstrom": 10.889, "positions_angstrom": {"B": [[0.027, 1.418, 0.633], [3.368, 9.67, 4.481], [7.753, 6.345, 2.64], [4.152, 0.306, 0.531], [8.393, 3.636, 7.86], [1.067, 3.722, 1.071], [3.858, 4.45, 8.168], [8.574, 4.518, 10.081], [6.105, 9.542, 0.934], [4.625, 7.394, 4.157], [0.682, 6.019, 4.609], [10.316, 6.485, 10.55], [3.45, 0.764, 2.874], [8.423, 1.497, 8.678], [9.798, 10.821, 9.72], [7.823, 2.427, 0.16], [5.25, 6.08, 1.998], [7.035, 9.301, 5.854], [6.259, 6.013, 5.625], [10.125, 5.329, 7.274], [2.925, 3.017, 4.047], [0.478, 3.668, 4.666], [7.288, 2.149, 2.592], [0.008, 1.271, 4.987]], "O": [[9.388, 4.184, 7.142], [9.229, 9.626, 10.068], [3.164, 5.08, 7.161], [10.598, 2.561, 4.645], [8.854, 5.533, 2.675], [7.838, 4.288, 8.944], [5.749, 2.325, 5.628], [8.095, 2.311, 7.628], [2.123, 7.314, 8.007], [5.897, 9.684, 6.508], [8.42, 3.671, 0.254], [0.143, 7.219, 9.663], [9.57, 6.572, 7.132], [10.792, 4.89, 4.89], [5.552, 7.071, 5.131], [4.536, 6.775, 2.94], [2.126, 0.139, 8.037], [7.862, 7.594, 3.187], [2.807, 1.724, 3.615], [8.022, 8.547, 6.423], [6.607, 5.888, 2.056], [6.311, 4.82, 4.981], [0.834, 1.029, 6.025], [10.326, 0.256, 4.281], [0.57, 5.185, 7.551], [5.17, 10.304, 0.313], [3.765, 8.377, 4.501], [5.351, 0.982, 7.88], [3.675, 4.69, 9.492], [4.101, 3.699, 4.107], [10.744, 0.568, 10.467], [1.824, 3.719, 4.426], [0.451, 6.559, 3.38], [2.568, 6.752, 10.615], [4.794, 3.523, 7.803], [6.195, 9.499, 2.286], [3.969, 1.071, 1.653], [2.844, 10.22, 5.614], [8.19, 1.512, 3.38], [6.373, 2.992, 3.11], [9.505, 5.504, 10.057], [0.854, 2.502, 0.487], [1.966, 9.159, 9.856], [6.965, 6.177, 6.79], [10.292, 1.198, 1.82], [3.309, 1.821, 6.43], [4.602, 5.54, 0.922], [10.458, 6.739, 0.986], [7.198, 9.741, 4.585], [6.917, 10.073, 8.854], [3.51, 10.362, 3.301], [1.57, 6.52, 5.514], [7.885, 1.656, 9.937], [8.801, 9.972, 2.505], [4.267, 9.603, 8.6], [7.249, 1.867, 1.248], [9.384, 0.547, 8.544], [3.26, 0.461, 10.398], [0.132, 4.301, 1.898], [2.239, 4.372, 0.805], [6.976, 8.756, 0.21], [7.877, 7.612, 8.89]], "Si": [[5.592, 10.281, 7.972], [10.41, 5.766, 2.28], [5.657, 3.448, 4.466], [2.281, 0.561, 6.491], [7.765, 9.007, 9.706], [9.406, 0.512, 2.968], [8.097, 7.21, 7.325], [1.857, 6.04, 7.049], [7.545, 9.167, 3.131], [3.275, 5.331, 0.028], [4.814, 2.166, 6.94], [1.705, 7.607, 9.55], [2.919, 10.288, 9.216]]}}, "run_times": ["melt and quench on the learned potential PET-MAD-S 1.6 (with VASP's single points, to correct its pressure), 6 runs (99 atoms): 6,152 to 10,093 s each on 4 vCPUs (AMD EPYC).", "r²SCAN+rVV10 relaxation in VASP, 6 runs (99 atoms): 275 to 1,279 s each on 16 vCPUs (AMD EPYC, Intel Xeon).", "r²SCAN response to a field in VASP, 4 runs (99 atoms): 839 to 1,446 s each on 16 vCPUs (AMD EPYC).", "r²SCAN response to a field in VASP (again, by damped steps, as the Born charges had missed their sum rule), 4 runs (99 atoms): 1,218 to 2,080 s each on 16 vCPUs (AMD EPYC, Intel Xeon).", "r²SCAN+rVV10 force constants in VASP, 4 runs (99 atoms): 429 to 617 s each on 16 vCPUs (AMD EPYC, Intel Xeon).", "r²SCAN+rVV10 elastic constants in VASP, 6 runs (99 atoms): 651 to 1,159 s each on 16 vCPUs (AMD EPYC).", "HSE06 levels in VASP, 4 runs (99 atoms): 124 to 151 s each on 16 vCPUs (AMD EPYC, Intel Xeon).", "r²SCAN optical spectrum in VASP, 4 runs (99 atoms): 510 to 611 s each on 16 vCPUs (AMD EPYC)."]}